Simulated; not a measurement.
{"formula": "Ba2Pd3Cu", "space_group": "R-3m", "property": "electric field gradients and quadrupole couplings", "method": {"name": "r²SCAN", "program": "our DFT code", "known_error": "In our tests on 74 crystals, 83 quadrupole couplings of various elements lay typically 10% from the measured ones, and within 25% four times in five, though small ones can be far off."}, "notes": ["The gradients are for atoms at rest. Vzz is the tensor's principal value of largest size. A coupling is the size of eQVzz/h, for the isotope's tabulated quadrupole moment Q (Stone, IAEA, INDC(NDS)-0833, 2021).", "The gradient at Pd is what is left of large parts that cancel. In our repeats of gradients over 0.3 × 10²¹ V/m² that passed our other checks, our DFT code's and VASP's sizes differed by over a quarter at 3 of 36 sites of Pd and 12 of 55 of Pt."], "caution": "Some of these results are doubtful; see the notes after them.", "structure": {"cell": {"a": 5.789, "c": 13.141}, "sites": [["Ba", "6c", 0, 0, 0.3718], ["Pd", "9d", 0.5, 0, 0.5], ["Cu", "3a", 0, 0, 0]], "relaxed_in": "r²SCAN", "starting_structure": "a guess, made by putting other elements into a known structure and scaling its cell"}, "values": {"sites": {"Ba": {"Vzz_1e21_V_per_m2": 0.45, "asymmetry": 0.0, "isotope": "137Ba", "quadrupole_coupling_size_MHz": 2.6, "highest_NQR_line_MHz": 1.3}, "Pd": {"Vzz_1e21_V_per_m2": -13.1, "asymmetry": 0.58, "isotope": "105Pd", "quadrupole_coupling_size_MHz": 209, "highest_NQR_line_MHz": 59.4}, "Cu": {"Vzz_1e21_V_per_m2": -5.73, "asymmetry": 0.0, "Vzz_axis": "along c", "isotope": "63Cu", "quadrupole_coupling_size_MHz": 30.5, "highest_NQR_line_MHz": 15.2}}}, "ground_state": {"method": "r²SCAN", "program": "our DFT code", "energy_above_hull_meV_per_atom": 52, "magnetic_order": "none"}, "notes_on_the_results": {"notes": ["By Löwdin's projections, Cu's d orbitals hold 9.76 electrons, and dxy + dx²−y² − (dxz + dyz)/2 − dz² is +0.03, with z along the axis of Vzz. These counts move charge from anions to cations, so they compare only between sites with like neighbours, and to about 0.03 electron. A positive imbalance makes Vzz more positive, but uneven p orbitals, which aren't counted, often outweigh it.", "At Ba and Pd, a coarser mesh of k-points may change the gradient by up to a quarter, or by 0.04 × 10²¹ V/m² where it is small."]}, "run_times": {"this_property": ["Our DFT code, r²SCAN single point with electric field gradients (6 atoms, 15×15×15 k-mesh): 14 s on 16 vCPUs (AMD EPYC).", "Our DFT code, r²SCAN single point with electric field gradients (6 atoms, 12×12×12 k-mesh): 19 s on 4 vCPUs (AMD EPYC).", "Our DFT code, r²SCAN single point (6 atoms, 9×9×9 k-mesh): 12 s on 4 vCPUs (AMD EPYC).", "Together these used 5.8 vCPU-minutes."]}}